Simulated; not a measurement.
{"formula": "Ca4Al6WO16", "space_group": "I-43m", "property": "the elastic constants, and the bulk, shear and Young's moduli", "method": {"name": "small strains, starting from the crystal as relaxed in optB88-vdW", "program": "VASP 6.6.1", "run_in": "optB88-vdW", "as_run": ["VASP strained the relaxed crystal, in optB88-vdW."], "in_general": "The cell is strained slightly along each independent direction, its atoms are relaxed, and the elastic constants are read from the stresses, in the ground state's own method and magnetic order. The moduli are Hill's means for a dense polycrystal at 0 K. They say how a perfect crystal gives at first, and nothing of when it yields or breaks. Our DFT code, VASP or ABINIT gives the forces and stresses, and our own scripts fit the constants to them. Outside our DFT code they also relax the atoms, and they correct VASP's stress for its cutoff."}, "notes": ["VASP strained the relaxed crystal, in optB88-vdW."], "caution": "Some of these results are doubtful; see the notes after them.", "structure": {"cell": {"a": 9.393}, "sites": [["Ca", "8c", 0.2507, 0.2507, 0.2507], ["Al", "12d", 0.25, 0.5, 0], ["W", "2a", 0, 0, 0], ["O", "8c", 0.1101, 0.1101, 0.1101], ["O", "24g", 0.1529, 0.1529, 0.5466]], "relaxed_in": "optB88-vdW", "starting_structure": "a calculated one from the Materials Project"}, "values": {"bulk_modulus_in_GPa": null, "shear_modulus_in_GPa": null, "Young's_modulus_in_GPa": null}, "notes_on_the_results": {"notes": ["Stiffness: no reliable result. Two cells with opposite strains lie on average 0.05 meV per atom lower than they would if their stress were linear in the strain, so the stresses give no reliable elastic constants. That happens where the atoms are about to shift off their places, and any strain of that kind tips them.", "A linear fit to the stresses all the same gives, in GPa, C₁₁ = 109, C₁₂ = 73.3, C₄₄ = 52.3 (atoms relaxed under strains of about 1%). Hill's mean of those gives a bulk modulus of 85.1 GPa and a shear modulus of 33.9 GPa. These numbers may be far off, and don't count as results."]}, "run_times": {"this_calculation": ["The learned potential PET-OMat, finite-difference Hessian to precondition DFT's relaxation, 3 runs (27 atoms): 9 to 17 s each on 4 vCPUs (AMD EPYC), summing to 43 s.", "VASP, optB88-vdW relaxation in a fixed cell for the elastic constants, 3 runs (27 atoms, 4×4×4 k-mesh): from 2.6 min (2 steps) to 9.2 min (4 steps) on 32 vCPUs, summing to 21 min.", "Together these used 11 vCPU-hours."]}}